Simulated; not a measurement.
{"formula": "KCuOsBr6", "space_group": "P312", "property": "magnetic ground state among collinear orders", "method": {"name": "r²SCAN+rVV10", "program": "dft", "known_error": "On oxides and halides that come out as metals without a U in our tests, it told rightly whether a magnet has a net moment or is an antiferromagnet in 25 of 44, and gave moments to 32 of 38 that have no magnetic order. Its competing phases and elements may have used any of our builds. Put on one zero, their energies agreed within 0.13 meV per atom in nine of ten, but about one magnetic run in fifty ended in another state."}, "notes": ["The moments are spins alone, and a site's is that within a sphere whose radius is about 0.4 of its atom's shortest bond. That holds only a third to three quarters of a 4d or 5d ion's spin.", "The values with spin–orbit coupling rest on a further run, with no atom moved and the spins started along c. All the others leave it out.", "r²SCAN binds monovalent Cu in halides too weakly against divalent Cu and the metal, by 0.3 to 0.5 eV for each Cu atom in our tests against measurement. So it makes the real CuCl, CuBr and CuI unstable, and halides with less Cu too stable.", "Without a U, r²SCAN+rVV10 can turn an insulating oxide or halide with moments into a metal.", "The magnetic orders were compared without spin–orbit coupling, which is strong on Os, and can change which is lowest.", "r²SCAN+rVV10 can give a metal moments that are too large, or that the real one lacks, and can choose the wrong order."], "caution": "Some of these results are doubtful; see the notes after them.", "structure": {"cell": {"a": 6.591, "c": 7.126}, "sites": [["K", "1a", 0, 0, 0], ["Cu", "1d", "1/3", "2/3", 0.5], ["Os", "1f", "2/3", "1/3", 0.5], ["Br", "6l", 0.3678, 0.0122, 0.6987]], "relaxed_in": "r²SCAN+rVV10", "starting_structure": "a calculated one from the Alexandria database"}, "values": {"magnetic_order": "ferromagnetic", "kind_of_order_is_decided_in_this_method": false, "net_moment_μB_per_formula_unit": 2.0, "magnetisation_T": 0.087, "site_moments_μB": {"Cu": 0.32, "Os": 0.94, "Br": 0.06}, "spin_polarisation_at_fermi_level_percent": -100, "whole_band_gap_of_the_insulating_spin_eV": 2.38, "with_spin_orbit": {"sizes_of_spin_moments_μB": {"Cu": 0.31, "Os": 0.85}, "net_spin_moment_μB_per_formula_unit": 1.85}, "without_it_on_the_same_k_points": {"sizes_of_spin_moments_μB": {"Cu": 0.32, "Os": 0.94}, "net_spin_moment_μB_per_formula_unit": 2.0}, "list_of_orders": [{"order": "spins opposed in none of the Os–Os pairs at 6.59 Å and all at 7.13 Å", "energy_meV_per_magnetic_atom": -0.1}, {"order": "parallel spins", "energy_meV_per_magnetic_atom": 0}, {"order": "spins opposed in 2/3 of the Os–Os pairs at 6.59 Å and all at 7.13 Å", "energy_meV_per_magnetic_atom": 42}, {"order": "spins opposed in 2/3 of the Os–Os pairs at 6.59 Å and none at 7.13 Å", "energy_meV_per_magnetic_atom": 43}]}, "ground_state": {"method": "r²SCAN+rVV10", "program": "dft", "energy_above_hull_meV_per_atom": 88}, "notes_on_the_results": {"notes": ["By their coarse meshes of k-points, the list's energies can be several meV off.", "The polarisation is averaged over about 0.1 eV, and is negative since it favours the minority spin.", "The magnetic order is undecided, since the lowest states are too close to rank with confidence. One of them has opposed spins and no net moment, and the values are for another.", "No state is clearly lower than this one, of those found from 13 collinear starts. The list's distances and energies, per Os, are from rougher runs with fewer k-points, on the structure relaxed from parallel spins. With the full k-points, and relaxed only where that promised a gain, the best other state lies 0.5 meV per Os lower. That is so slight that parallel spins are shown by convention. The list leaves out further states, from +50 up.", "The Os ions lie on a symmetry axis and, by a rough count from the net moment, may have their d level partly filled. Uniform strains that split it led to no clearly lower state, but no run started from a Jahn–Teller distortion that alternates from ion to ion. So r²SCAN+rVV10 could have missed a gap that needs such a distortion, or an order of the orbitals or charges.", "It is a half-metal, with its gap in the majority spin."]}}